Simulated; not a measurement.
{"formula": "CuZnP4O12", "space_group": "C2/c", "property": "refractive index and optical absorption", "method": {"name": "r²SCAN by independent particles, moved to HSE06's gap, without excitons, local fields, phonons or spin–orbit coupling", "program": "dft", "known_error": "We have no test on magnets, and in our tests on 54 other crystals with direct gaps over 1.2 eV, it missed the refractive index measured below the gap by 3% on average."}, "notes": ["The onsets share the error of HSE06's gap. In our tests on nine magnetic oxides of copper, HSE06's gap was always wider than the measured one, by 1.4 eV on average.", "Coordinates of k are in the reciprocal axes of the conventional cell.", "The remaining notes are on the crystal's structure and ground state.", "r²SCAN can choose the wrong magnetic order, or give one to a crystal that really has none."], "caution": "Some of these results are doubtful; see the notes after them.", "structure": {"cell": {"a": 12.212, "b": 8.182, "c": 9.649, "beta": 118.97}, "sites": [["Cu", "4c", 0.25, 0.25, 0], ["Zn", "4e", 0, 0.5563, 0.25], ["P", "8f", 0.0092, 0.2371, 0.474], ["P", "8f", 0.1954, 0.0009, 0.6945], ["O", "8f", 0.0402, 0.3827, 0.4108], ["O", "8f", 0.0377, 0.2546, 0.9091], ["O", "8f", 0.0884, 0.126, 0.1709], ["O", "8f", 0.1307, 0.1222, 0.5478], ["O", "8f", 0.2056, 0.4129, 0.8285], ["O", "8f", 0.2389, 0.0818, 0.8488]], "relaxed_in": "r²SCAN", "starting_structure": "a calculated one from the Materials Project"}, "values": {"refractive_index_at_long_wavelengths": 1.6, "electronic_permittivity": 2.57, "refractive_index_at_589_nm": 1.61, "refractive_index_at_589_nm_by_polarisation": {"perpendicular to the bc plane": 1.58, "along b": 1.62, "along c": 1.65}, "birefringence_at_long_wavelengths": 0.065, "birefringence_at_589_nm": 0.072, "abbe_number": 70, "onset_of_direct_absorption_at_1_per_μm_eV": 5.02, "onset_above_band_gap_eV": 0.65, "onset_of_direct_absorption_at_10_per_μm_eV": 5.07, "direct_absorption_at_589_nm_per_μm": 0, "efficiency_of_an_ideal_solar_cell_0.5_μm_thick_by_direct_absorption_percent": 0.0}, "ground_state": {"method": "r²SCAN", "program": "dft", "energy_above_hull_meV_per_atom": 8, "magnetic_order": "antiferromagnetic"}, "notes_on_the_results": {"notes": ["Every transition is moved up by 3.05 eV, which makes the least direct gap 4.37 eV, as in HSE06. That is also its band gap.", "The transition across r²SCAN's least direct gap, at the zone-boundary point k = (0.5, 0.5, −0.5), is forbidden or nearly so: its Kane energy 2|p|²/m is under 0.01 eV. No transition at that point up to 3.0 eV higher has a mean Kane energy of 1 eV.", "Direct absorption that is under 1 per μm, but can still matter in a thick piece, begins at the least direct gap of 4.37 eV.", "Some polarisation reaches 1 per μm at 5.02 eV, and at 8.71 eV all of them do, a spread of 3.69 eV. The first polarisation lies along c and the last at 13° from a, 74° apart. In between, the strongest absorption falls back to 0.66 per μm, at 5.18 eV.", "Up to 11 eV, the mean ε₂, smoothed by 0.1 eV, has peaks of 0.74 at 5.5 eV and 0.45 at 6.2 eV.", "The shift exceeds the gap that it corrects, so the strength of the absorption near the edge is uncertain. Where that absorption is strong, the index is uncertain too, even at long wavelengths. In a magnet one shift for all transitions is crude, and those within an ion's own shell, which colour many such crystals, are missing.", "The remaining notes are on the crystal's structure and ground state.", "Without a U, the gap in r²SCAN of a compound with moments on an open d shell can be several times too narrow."]}, "run_times": {"this_property": ["HSE06 single point with band energies (36 atoms, 18 k-points, bands at 7 k-points, spin-polarised): 1.9 min on 16 vCPUs (AMD EPYC).", "r²SCAN single point with independent-particle optics (36 atoms, 100 k-points, 219 bands, k·p interpolation between the k-points, spin-polarised): 2.2 min on 16 vCPUs (AMD EPYC).", "r²SCAN single point with independent-particle optics (36 atoms, 100 k-points, 1 k-point for the optics, 45 empty bands, spin-polarised): 1.7 min on 16 vCPUs (AMD EPYC).", "Together these used 94 vCPU-minutes."]}}